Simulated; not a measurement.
{"formula": "Sr2NiRhO5", "space_group": "Cc", "property": "refractive index and optical absorption", "method": {"name": "r²SCAN+U by independent particles, moved to HSE06's gap, without excitons, local fields, phonons or spin–orbit coupling", "program": "dft", "known_error": "We have no test on magnets, and in our tests on 54 other crystals with direct gaps over 1.2 eV, it missed the refractive index measured below the gap by 3% on average."}, "notes": ["The onsets share the error of HSE06's gap. In our tests on 44 magnetic insulators of 3d metals, HSE06 missed the measured gap, mostly an edge of absorption, by 0.7 eV on average, and was usually too wide.", "Coordinates of k are in the reciprocal axes of the conventional cell.", "The remaining notes are on the crystal's structure and ground state.", "r²SCAN+U can choose the wrong magnetic order, or give one to a crystal that really has none.", "With a U, an order of the d orbitals can distort a crystal far more than it really does."], "caution": "Some of these results are doubtful; see the notes after them.", "values": {"refractive_index_at_long_wavelengths": 2.98, "electronic_permittivity": 8.89, "refractive_index_at_589_nm": 1.65, "refractive_index_at_589_nm_by_polarisation": {"at 14° from a": 1.39, "along b": 1.4, "at 14° from c": 2.09}, "birefringence_at_long_wavelengths": 1.254, "birefringence_at_589_nm": 0.697, "abbe_number": null, "onset_of_direct_absorption_at_1_per_μm_eV": 1.09, "onset_above_band_gap_eV": 0.17, "onset_of_direct_absorption_at_10_per_μm_eV": 1.09, "direct_absorption_at_589_nm_per_μm": 5.9, "efficiency_of_an_ideal_solar_cell_0.5_μm_thick_by_direct_absorption_percent": 25.8}, "structure": {"cell": {"a": 3.28, "b": 13.552, "c": 10.466, "beta": 90.38}, "sites": [["Sr", "4a", 0, 0.1002, 0], ["Sr", "4a", 0.0013, 0.1394, 0.3716], ["Ni", "4a", 0.0118, 0.4624, 0.2231], ["Rh", "4a", 0.0117, 0.2122, 0.6532], ["O", "4a", 0.0023, 0.2782, 0.034], ["O", "4a", 0.0074, 0.3616, 0.6788], ["O", "4a", 0.0153, 0.0659, 0.6278], ["O", "4a", 0.0207, 0.3103, 0.2724], ["O", "4a", 0.4933, 0.004, 0.3929]], "relaxed_in": "r²SCAN+U (U = 2.4 eV on Ni)", "starting_structure": "a calculated one from the Alexandria database"}, "ground_state": {"method": "r²SCAN+U", "program": "dft", "energy_above_hull_meV_per_atom": 107, "magnetic_order": "antiferromagnetic"}, "notes_on_the_results": {"notes": ["Those differ slightly, which adds to the error of any difference between the runs, and can by itself fail a check.", "Every transition is moved up by 0.84 eV, which makes the least direct gap 1.09 eV, as in HSE06. The band gap in HSE06 is 0.92 eV, and without phonons nothing is absorbed between the two.", "The transition across r²SCAN+U's least direct gap, at a point near k = (0.28, 0.46, 0.37), is weak: its Kane energy 2|p|²/m is 0.07 eV, as a mean over polarisations. No transition at that point up to 3.0 eV higher has a mean Kane energy of 1 eV. But absorption is strong just above that gap, so the transition across the least direct gap doesn't describe the edge.", "Some polarisation reaches 1 per μm at 1.09 eV, and at 1.19 eV all of them do, a spread of 0.10 eV. The first polarisation lies at 4° from a and the last nearly perpendicular to the ab plane, 89° apart.", "Up to 8 eV, the mean ε₂, smoothed by 0.1 eV, has peaks of 15 at 1.2 eV, 6.5 at 5.0 eV and 3.6 at 7.3 eV.", "Light of 589 nm lies above the direct gap, so the index there is the real part of a complex one, which we haven't tested and which can change fast with the wavelength. The mean index rises by 0.7607 from 656 to 486 nm, for an Abbe number of 0.9, which doesn't count, since the crystal absorbs at or near those wavelengths.", "Sunlight (AM1.5G) offers 51.9 mA/cm² above the band gap of 0.92 eV, of which a film 500 nm thick on a mirror, with no reflection at its front, absorbs 44.3 by direct transitions. With only the radiative loss of a perfect absorber with that gap, a film's efficiency would be 25.8%. That is as uncertain as the absorption near the edge.", "The shift exceeds the gap that it corrects, so the strength of the absorption near the edge is uncertain. Where that absorption is strong, the index is uncertain too, even at long wavelengths. In a magnet one shift for all transitions is crude, and those within an ion's own shell, which colour many such crystals, are missing.", "HSE06 can hold up moments and open a false gap in a compound of a 4d or 5d metal that is really a metal, as many ruthenates and molybdates are.", "The remaining notes are on the crystal's structure and ground state.", "The crystal's relaxation began in space group Cmc2_1 with 18 atoms in the primitive cell, and didn't keep that symmetry.", "The crystal has moments on Rh, which has no U, and in our tests on such compounds so narrow a gap in r²SCAN+U was typically a seventh of HSE06's.", "The ground state leaves out spin–orbit coupling, which is strong on Rh, and can change or remove the moments, and with them the order and any gap."]}, "run_times": {"this_property": ["HSE06 single point with band energies, 2 runs (18 atoms, 45 k-points, spin-polarised): 3.0 min (bands at 16 k-points) and 3.8 min (bands at 19 k-points) on 16 vCPUs (Intel Xeon).", "PBEsol+U single point, 7 runs (18 atoms, 12 k-points, spin-polarised): 25 to 40 s each on 4 vCPUs (Intel Xeon), summing to 4.2 min.", "PBEsol+U search for the lowest filling of the orbitals (18 atoms, 12 k-points, spin-polarised, light settings): 3.4 min on 4 vCPUs (Intel Xeon).", "PBEsol+U single point (18 atoms, 12 k-points, spin-polarised): 6.2 min on 4 vCPUs (Intel Xeon).", "r²SCAN+U single point with independent-particle optics (18 atoms, 192 k-points, 177 bands, k·p interpolation between the k-points, spin-polarised): 6.5 min on 16 vCPUs (Intel Xeon).", "r²SCAN+U single point with independent-particle optics (18 atoms, 192 k-points, 1 k-point for the optics, 61 empty bands, spin-polarised): 7.5 min on 16 vCPUs (Intel Xeon).", "Together these used 6.5 vCPU-hours."]}}